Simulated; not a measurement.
{"what": "Modifying a surface, as before an etch: added HF, on fluorinated bixbyite Y₂O₃(111), with 3.1 bridging F per nm²", "coverage": "6 HF molecules in the cell, which is 3.1 per nm², or 6 for each (1×1) cell of the unreconstructed face", "series": "The coverage changes, through 1, 2, 4, 6 and 8 in the cell.", "method": "Plane-wave PAW DFT in our DFT code, with a smooth cutoff centred on 570 eV, a Γ-centred 2×2 mesh, a dipole correction, and Gaussian smearing of 0.02 eV, extrapolated to zero. Slabs and gases were relaxed in r²SCAN+rVV10. RPBE, rev-vdW-DF2 and HSE06 are single points on the r²SCAN+rVV10 structures and lattice, and of those only rev-vdW-DF2 has dispersion. The cell keeps the untreated lattice, so a modified layer can be strained. Energies have no zero-point, thermal or spin–orbit terms, and none is a barrier. Each slab's energy had a search for lower electronic states, spin-polarised ones included (a lighter one in HSE06). Each gas is the lowest of a few shapes, in each functional's own lowest spin, which needn't be the measured ground state.", "starting_surface": "Y₄₈F₁₂O₆₆, over 194.0 Å². The slab was cut from the bulk crystal, with 3 trilayers, of which the lowest is held. Some of the top layer's O were each exchanged for two F, at places that were sought with the learned potential PET-MAD and ranked in r²SCAN+rVV10. Its back has the same ending, which is held too.", "search": "Basin hopping with short anneals, on the learned potentials PET-MAD-XS and PET-MAD-S (1.6), which have no spin, tried 12,463 structures, with the added atoms on the surface, in its bonds and beneath it. From the lowest, 200 more were tried on another learned potential. The surface's own atoms could move, but none was added or lost. A structure didn't count if a molecule had come off (but for a hydride that hydrogen bonds hold), if two like added atoms had bonded, if one lay among the held atoms, or if it stood over 6 Å above the starting top. DFT calculated 20 of them and relaxed 14, with PET-MAD-S choosing the optimiser's steps. The lowest in this cell needn't be the real surface's form, nor one that it can reach.", "known_errors": "This surface's values haven't been checked against measurements. On elemental metals, r²SCAN+rVV10 overbound 14 measured adatoms by a mean 12% of their bonds (0.41 eV), and RPBE erred by 5%. Against nine measured enthalpies of reactions among main-group gases, the bare electronic energies were off by a mean 2% (0.16 eV) in r²SCAN+rVV10, 8% in RPBE, 5% in rev-vdW-DF2 and 2% in HSE06. Against four of tungsten's fluorides, which also lack spin–orbit coupling, r²SCAN+rVV10 overbound by a mean 7% (0.9 eV). Removal energies haven't been checked against measurements, and aren't etch rates. They can jump by several eV between coverages, with how well the hole heals. Of about 1,600 whose remaining atoms another calculation also reached, a fifth were over 10% lower with the rest in its lowest known form. RPBE's removal energies can be far below the others'. In one test each on Si, TiN and HfO₂, relaxing the slabs in RPBE at its own volume raised them by 1, 5 and 19% (up to 0.65 eV), which closed under a fifth of that difference. A second search, twice as hard and from another seed, ended over 0.05 eV a cell above or below the first in 3 of 78 plain overlayers, and in 33 of 76 rebuilt layers. Those 33 differed by a median 3% of the mean reaction energy (0.04 eV), and four by over 10%. On the same structures and one k-point, VASP differed from our DFT code by a mean 0.7% in both 173 reaction energies (0.01 eV) and 100 removal energies (0.03 eV). Lower structures can still have been missed. A rebuilt layer's shift of levels depends on the structure that its search ended in, which all the methods share. In 76 such layers a second search moved it by a mean 22% (0.24 eV) in r²SCAN+rVV10, and by up to 2 eV, with a change of sign. It moved 78 plain overlayers' shifts by a mean 4%, and seven of those by 0.05 to 0.5 eV.", "lowest_structure_in_r²SCAN+rVV10": "Back bonds broken in the cell: 2. Added atoms that lie beneath a neighbour, other than H on N, O or a halogen: 2. Still whole: 0 of the 6 HF. New bonds among the surface's own atoms: 4 Y–O.", "reaction_energies_eV (negative is downhill)": [{"reaction": "HF(g) → HF(surface, split or whole)", "mean_from_the_starting_surface": {"r²SCAN+rVV10": -2.47, "RPBE": -1.64, "rev-vdW-DF2": -2.17, "HSE06": -2.12}, "methods_on_its_sign": "they agree", "mean_from_4_to_6_in_the_cell": {"r²SCAN+rVV10": -2.43, "RPBE": -1.63, "rev-vdW-DF2": -2.15, "HSE06": -2.09}}], "taking_off_an_atom": {"about": "The energy to take one atom of the surface into the gas, alone or with ligands from within 5 Å. PET-MAD-S ranked up to 12 unlike atoms that have enough within that reach, mostly with only their own and the nearest others, and DFT relaxed what the easiest of those left behind. That had no further search, so each value is an upper bound on its reaction's energy in this cell. A lone atom was taken from a modified site. Bonds and moves are net changes, since a like atom can drop into the hole. Only these products were tried.", "from_this_surface": [{"leaves_as": "YF₃(g)", "its_unpaired_electrons_in_r²SCAN+rVV10": 0, "energy_eV": {"r²SCAN+rVV10": 8.08, "RPBE": 5.24, "rev-vdW-DF2": 7.17, "HSE06": 6.78}, "methods_on_the_sign": "they agree", "bonds_cut": {"Y–O": 3, "Y–F": 8}, "its_ligands": "It had 3 of its 3 ligands already.", "atoms_tried": 12, "largest_move_of_the_rest_Å": 0.51}, {"leaves_as": "H₂O(g)", "its_unpaired_electrons_in_r²SCAN+rVV10": 0, "energy_eV": {"r²SCAN+rVV10": 1.84, "RPBE": 0.95, "rev-vdW-DF2": 1.57, "HSE06": 1.45}, "methods_on_the_sign": "they agree", "bonds_cut": {"Y–O": 3, "O–H": 1}, "net_bonds_gained_by_the_rest": {"Y–F": -1}, "its_ligands": "It had 1 of its 2 ligands, and took 1 from other atoms.", "atoms_tried": 9, "largest_move_of_the_rest_Å": 2.25}]}, "the_modified_layer": {"about": "All in r²SCAN+rVV10, as means over each group. For the surface's own atoms, two numbers are the values before and after the modification. Bonds are judged by distance. A back bond joins two of the starting surface's atoms, other than H and terminal groups, and counts as broken once it's 25% longer or another atom has gone into it. ICOHP (more negative for a stronger covalent bond, and not a bond energy) and the bond order ICOBI come from our DFT code's own, still provisional projection, and compare only between bonds of the same elements. Bader's charges are left out where their basins are in doubt. Löwdin's depend on the projection, and show only trends. An H on an anion can lie near enough to Y to count as bonded to it, here and in the removals, which is only a contact. The starting surface already has atoms like the added ones, so which count as added, here and in the structure, goes only by matching their places, and differs from the net change. That also counts any contact that has only slipped across our limit for a bond, with hardly a move.", "added_atoms": [{"atoms": "3 F, bonded to 3 Y", "height_over_those_Å": 1.12, "Bader_charge_e": -0.85, "Löwdin_charge_e": -0.54, "F–Y": {"length_Å": 2.435, "range_Å": [2.31, 2.7], "ICOHP_eV": -2.29, "ICOBI": 0.24}}, {"atoms": "2 F, bonded to 4 Y, with at least one of those over 0.6 Å above it", "height_over_those_Å": 0.16, "Bader_charge_e": -0.84, "Löwdin_charge_e": -0.43, "F–Y": {"length_Å": 2.355, "range_Å": [2.19, 2.58], "ICOHP_eV": -2.31, "ICOBI": 0.22}}, {"atoms": "1 F, bonded to 4 Y", "height_over_those_Å": 0.35, "Bader_charge_e": -0.84, "Löwdin_charge_e": -0.46, "F–Y": {"length_Å": 2.415, "range_Å": [2.26, 2.68], "ICOHP_eV": -2.16, "ICOBI": 0.21}}, {"atoms": "6 H, bonded to 1 O", "height_over_those_Å": 0.95, "Bader_charge_e": 0.55, "Löwdin_charge_e": 0.39, "H–O": {"length_Å": 0.96, "ICOHP_eV": -9.39, "ICOBI": 0.83}}], "net_change_in_the_count_of_F_atoms, by_their_bonds_to_atoms_other_than_H": {"F with 2": -3, "F with 3": 6, "F with 4": 3}, "lowest_and_highest_added_atom_over_the_starting_top_Å": [-3.67, 0.99], "mean_distance_to_the_nearest_like_added_atom_Å": {"H": 3.51, "F": 4.63}, "the_surface's_atoms": [{"atoms": "6 O, bonded to 1 H of the added atoms", "rise_Å": 0.57, "Bader_charge_e": [-1.46, -1.35], "change_of_Löwdin_charge_e": -0.02, "back_bonds_an_atom": {"before": 3.0, "kept": 3.0}, "kept_back_bonds": {"to": "Y", "length_Å": [2.214, 2.502], "ICOHP_eV": [-4.39, -2.37], "ICOBI": [0.61, 0.295]}}, {"atoms": "15 Y, bonded to 1 F of the added atoms", "rise_Å": -0.04, "Bader_charge_e": [2.22, 2.25], "change_of_Löwdin_charge_e": 0.03, "back_bonds_an_atom": {"before": 5.7, "kept": 5.7, "new": {"F": 0.1, "O": 0.1}}, "kept_back_bonds": {"to": "F, O", "length_Å": [2.279, 2.328], "ICOHP_eV": [-3.6, -3.25], "ICOBI": [0.476, 0.422]}}, {"atoms": "3 Y, bonded to 2 F of the added atoms", "rise_Å": -0.03, "Bader_charge_e": [2.22, 2.26], "change_of_Löwdin_charge_e": 0.04, "back_bonds_an_atom": {"before": 5.3, "kept": 4.7, "broken": 0.7, "new": {"F": 0.3}}, "kept_back_bonds": {"to": "F, O", "length_Å": [2.271, 2.318], "ICOHP_eV": [-3.66, -3.37], "ICOBI": [0.499, 0.452]}}], "broken_back_bonds_in_the_cell": 2}, "levels_eV": {"about": "The edges are the highest filled and lowest empty levels on the mesh, from the vacuum over the top face. The whole slab's are often states of its untreated back, so the upper half's take only levels with a third or more of their weight above about the starting slab's middle, and can jump by 1 eV or more as a level crosses that share. They are a thin slab's, which may be surface states, and aren't the bulk's ionisation energy or electron affinity.", "edges": {"r²SCAN+rVV10": {"before": {"whole_slab": [-6.03, -1.8], "upper_half": [-6.03, -1.8]}, "after": {"whole_slab": [-4.89, -1.05], "upper_half": [-5.25, -1.05]}}, "HSE06": {"before": {"whole_slab": [-6.72, -1.59], "upper_half": [-6.72, -1.59]}, "after": {"whole_slab": [-5.54, -1.0], "upper_half": [-5.91, -1.0]}}}, "rise_of_the_vacuum_level_over_the_held_atoms'_potential": {"r²SCAN+rVV10": -1.1, "RPBE": -1.01, "rev-vdW-DF2": -1.07, "HSE06": -1.13}}, "other_structures": {"others_that_r²SCAN+rVV10_relaxed_to_within_0.01_to_0.2_eV_a_cell": 6, "some_with_other_sites_or_bonds (which needn't be the next lowest)": [{"r²SCAN+rVV10_energy_above_this_one_eV_a_cell": 0.19, "added_atoms": "6 H bonded to 1 O; 3 F bonded to 4 Y, with at least one of those over 0.6 Å above it; 2 F bonded to 3 Y; 1 F bonded to 4 Y. Broken bonds of the surface's own: 1. New ones: 2."}]}, "structure": {"about": "Relaxed in r²SCAN+rVV10, in Cartesian Å, and without its 34 deepest atoms.", "cell": [[14.966, 0.0, 0.0], [-7.483, 12.961, 0.0], [0.0, 0.0, 28.0]], "added": ["H 3.71 1.89 11.58", "H 5.38 5.44 11.54", "H 7.23 8.76 11.51", "H 11.47 2.35 11.50", "H 3.83 8.79 11.33", "H -1.86 5.24 11.33", "F 7.65 2.02 10.50", "F 0.00 8.64 10.33", "F -2.00 11.80 10.30", "F 5.66 7.57 8.87", "F 11.29 4.21 8.78", "F -7.48 12.96 6.91"], "others": ["O 3.59 2.12 10.65", "O 5.44 5.46 10.58", "O 7.42 8.75 10.57", "O 11.38 2.17 10.57", "F 2.04 11.81 10.55", "F -3.80 8.69 10.53", "F 1.86 5.33 10.52", "O 3.81 8.73 10.37", "O -1.82 5.28 10.37", "F -5.70 12.03 10.33", "F -0.07 2.02 10.33", "F 5.78 11.87 10.32", "O 9.46 5.44 10.24", "Y 9.33 9.76 9.55", "Y 11.23 0.03 9.55", "Y 1.87 3.19 9.55", "Y 9.28 3.31 9.47", "Y 7.64 6.39 9.47", "Y 5.52 3.23 9.38", "Y 11.14 6.54 9.34", "Y 3.67 6.42 9.31", "Y 7.46 0.04 9.27", "Y 1.91 9.70 9.23", "Y -0.09 6.48 9.21", "Y -1.85 9.77 9.21", "Y 5.62 9.82 9.11", "Y -1.76 3.17 9.11", "Y -3.74 12.95 9.10", "Y -7.46 12.95 9.10", "O 7.38 4.26 8.96", "O 5.57 1.11 8.89", "O 0.10 10.84 8.78", "O 1.83 7.46 8.77", "O -1.94 7.64 8.77", "O 9.50 0.93 8.67", "O 3.54 4.24 8.64", "O 9.38 7.83 8.63", "O -3.90 10.69 8.60", "O 0.18 4.22 8.59", "O 3.76 11.01 8.58", "O 13.01 1.00 8.47", "O 7.59 10.76 8.47", "O 1.87 1.21 8.46", "O 9.32 3.32 7.31", "O 7.46 6.41 7.30", "O 5.64 3.26 7.23", "O 3.90 6.63 7.13", "O 11.25 6.25 7.13", "O 7.29 0.05 7.07", "O 1.89 9.54 6.96", "O 5.45 9.52 6.96", "O -0.16 6.56 6.95", "O -1.72 9.81 6.95", "O -1.93 3.47 6.93", "O -3.52 12.89 6.91", "Y 7.47 4.31 6.52", "Y -2.12 7.65 6.48", "Y 1.90 7.32 6.47", "Y 0.20 10.95 6.46", "Y 9.17 1.24 6.42", "Y 9.31 7.32 6.41", "Y 3.96 4.41 6.38", "Y -3.70 10.75 6.28", "Y 3.68 10.78 6.28", "Y 0.01 4.38 6.27", "Y 5.61 1.32 6.26", "Y 11.00 4.19 6.21", "Y 5.84 7.42 6.21", "Y 7.22 10.73 6.08", "Y 13.18 1.33 6.08", "Y 2.06 0.88 6.08", "O 5.37 12.09 5.68", "O 0.31 2.26 5.68", "O -5.69 11.54 5.68", "O 2.01 12.13 5.61", "O 2.02 5.18 5.60", "O -4.02 8.61 5.60", "O 11.09 1.93 5.47", "O 7.74 8.63 5.46", "O 3.59 2.39 5.46", "O 7.58 2.31 5.32", "O 9.17 5.40 5.31", "O 5.69 5.26 5.31", "O -1.66 7.55 4.28", "O -0.11 10.62 4.28", "O 1.77 7.75 4.28", "O 5.52 0.79 4.10", "O 11.52 4.38 4.10", "O 5.41 7.78 4.10", "O 3.71 10.48 4.07", "O -3.45 10.93 4.07", "O -0.26 4.50 4.07"]}, "run_times": ["r²SCAN+rVV10 relaxation of the starting surface in our DFT code, with other functionals' single points (126 atoms): 886 s on 16 vCPUs (AMD EPYC).", "r²SCAN+rVV10 relaxations of a gas in our DFT code, with other functionals' single points, 3 runs (2 to 4 atoms): 286 to 1,851 s each on 8 vCPUs (AMD EPYC, Intel Xeon).", "relaxations with the treatment undone, on the learned potential PET-MAD-S (1.6): 38 s on 16 vCPUs (Intel Xeon).", "HSE06 single points in our DFT code, from r²SCAN+rVV10's states, 2 runs (126 to 138 atoms): 67 to 161 s each on one H100.", "basin hopping on the learned potentials PET-MAD-XS and PET-MAD-S (1.6), 2 runs (138 atoms): 2,689 to 4,699 s each on 16 vCPUs (AMD EPYC, Intel Xeon).", "random changes to structures, with no calculation: 9 s on 4 vCPUs (Intel Xeon).", "relaxations with a learned potential, and not DFT (138 atoms): 12 s on one shared H100.", "r²SCAN+rVV10 relaxations of a coverage's candidates in our DFT code, with other functionals' single points (138 atoms): 5,020 s on 16 vCPUs (AMD EPYC).", "r²SCAN+rVV10 relaxations of the surfaces that products leave behind, in our DFT code, with other functionals' single points (135 atoms): 3,256 s on 16 vCPUs (Intel Xeon)."]}